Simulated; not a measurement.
{"formula": "ZrNiSi", "space_group": "P2_1/m", "property": "orbital make-up of the electronic states", "method": {"name": "r²SCAN, with Löwdin's projections of the states", "program": "our DFT code", "known_error": "In our tests on 61 crystals, our DFT code and VASP agreed within 0.05 eV on a centre and 1 point on a share nine times in ten, but another choice of orbitals often changes a share by 10 to 60% of itself, and typically moves a centre by 0.1 eV, or by 0.3 for an early metal's d and 0.7 for a metal's p."}, "notes": ["Our DFT code projects the states on free atoms' orbitals, made orthogonal by Löwdin's method, and our own script averages over energy, so counts and shares are approximate.", "A shell's centre is the mean energy of the middle 80% of its filled states, over all its element's atoms, and its marks are the means around their 10% and 90% points. Its count includes its share of the bonds, so a formally empty shell has one too.", "Energies are from the Fermi level, and states are counted down to −12 eV, or −17 for Zr 4d and Si 3p. A shell may have gaps between its marks, so its centre is a mean and needn't be a level. Weight in a distant band can pull a mark far out, and the centre too.", "Densities of states are of both spins, and are converged to about 5%, except beside narrow peaks and in dips. Those at the Fermi level are averaged over about 0.1 eV, so beside a steep edge they take in its tail.", "The rest of the states lies in shells that aren't named, such as most elements' outer s, or in no orbital, as between the atoms. Most metals' empty p shells aren't projected on, so their neighbours' counts and shares take in part of that weight."], "caution": "The crystal's structure or ground state is in some doubt; see the notes after the results.", "values": {"filled_shells": {"Zr 4d": {"electrons_per_atom": 3.2, "centre_eV": -2.68, "lower_mark_eV": -6.7, "upper_mark_eV": -0.7}, "Ni 3d": {"electrons_per_atom": 8.8, "centre_eV": -2.4, "lower_mark_eV": -3.9, "upper_mark_eV": -1.1}, "Si 3p": {"electrons_per_atom": 3.1, "centre_eV": -3.52, "lower_mark_eV": -5.6, "upper_mark_eV": -1.2}}, "states_at_the_fermi_level_per_eV_per_atom": 0.32, "mean_states_per_eV_per_atom_in_ranges_from_the_fermi_level": {"−1.5 to 0 eV": 0.65, "−0.3 to 0 eV": 0.3, "0 to 0.3 eV": 0.48, "0 to 1.5 eV": 0.56}, "shares_at_the_fermi_level_percent": {"Zr 4d": 50, "Ni 3d": 33, "Si 3p": 11, "the rest": 6}, "states_at_the_fermi_level_per_eV_per_atom_of_its_element": {"Zr 4d": 0.48, "Ni 3d": 0.32, "Si 3p": 0.11}}, "structure": {"cell": {"a": 6.375, "b": 3.838, "c": 10.909, "beta": 90.16}, "sites": [["Zr", "2e", 0.0101, 0.25, 0.2982], ["Zr", "2e", 0.5124, 0.25, 0.3743], ["Zr", "2e", 0.6589, 0.25, 0.0748], ["Ni", "2e", 0.0061, 0.25, 0.9106], ["Ni", "2e", 0.1447, 0.25, 0.5416], ["Ni", "2e", 0.6516, 0.25, 0.7947], ["Si", "2e", 0.225, 0.25, 0.0907], ["Si", "2e", 0.2782, 0.25, 0.7526], ["Si", "2e", 0.7749, 0.25, 0.5735]], "relaxed_in": "r²SCAN", "starting_structure": "a calculated one from the Alexandria database"}, "ground_state": {"method": "r²SCAN", "program": "our DFT code", "energy_above_hull_meV_per_atom": 16, "magnetic_order": "none"}, "notes_on_the_results": {"notes": ["Within 1.5 eV of the Fermi level the density of states, per eV and atom and averaged over about 0.1 eV, is highest (1.04) at the lower end of that range. Within 1.5 eV of the Fermi level it is lowest (0.26) at −0.10 eV.", "The remaining notes are on the crystal's structure and ground state.", "The crystal lies 16 meV per atom above another structure of this formula, one from the Materials Project in space group Pnma."]}, "run_times": {"this_property": ["Our DFT code, r²SCAN single point with density of states (18 atoms, 216 k-points, 1,122-point k-mesh for the density of states): 3.0 min on 16 vCPUs (Intel Xeon)."]}}